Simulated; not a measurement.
{"formula": "Cu2MgSiS4", "space_group": "Pmn2_1", "property": "piezoelectric response", "method": {"name": "r²SCAN, from the Berry phases and stresses of strained cells, the Born charges and the vibrations at Γ, at 0 K", "program": "dft", "known_error": "In our tests of r²SCAN on three crystals like wurtzite, d₃₃ was 2 to 20% from the measured one, and a soft crystal's coefficients, or those whose electrons' and atoms' parts largely cancel, can be much further off."}, "notes": ["The coefficients are the independent ones of one domain, in Voigt's notation, with x along a and y in the plane of a and b. e is for a held strain, and d for a free crystal.", "The remaining notes are on the crystal's structure and ground state.", "r²SCAN puts Cu's and Ag's filled d levels too high, so such a compound's gap is typically 0.6 to 1.1 eV too narrow, and can close."], "structure": {"cell": {"a": 7.543, "b": 6.405, "c": 6.17}, "sites": [["Cu", "4b", 0.2479, 0.1767, 0], ["Mg", "2a", 0, 0.3438, 0.4894], ["Si", "2a", 0, 0.6782, 0.9919], ["S", "2a", 0, 0.3589, 0.8887], ["S", "2a", 0, 0.6953, 0.3389], ["S", "4b", 0.2284, 0.8381, 0.8691]], "relaxed_in": "r²SCAN", "starting_structure": "a measured one from the Crystallography Open Database"}, "values": {"largest_longitudinal_e_C_per_m2": 0.37, "largest_longitudinal_d_pC_per_N": 4.0, "largest_shear_d_pC_per_N": 5.7, "size_of_hydrostatic_d_pC_per_N": 0.2, "largest_longitudinal_g_mV_m_per_N": 52.4, "largest_thickness_coupling_k2_percent": 1.2, "largest_shear_thickness_coupling_k2_percent": 1.8, "largest_clamped_film_e31f_C_per_m2": 0.33, "largest_harvesting_figure_GPa": 1.5, "e_C_per_m2": {"e15": -0.1, "e24": -0.12, "e31": -0.19, "e32": -0.16, "e33": 0.37}, "d_pC_per_N": {"d15": -3.7, "d24": -4.6, "d31": -2.4, "d32": -1.7, "d33": 4.0}, "elastic_constants_GPa": {"C11": 125, "C12": 63.0, "C13": 54.3, "C22": 118, "C23": 49.4, "C33": 147, "C44": 26.9, "C55": 27.7, "C66": 29.7}}, "ground_state": {"method": "r²SCAN", "program": "dft", "energy_above_hull_meV_per_atom": 2, "magnetic_order": "none"}, "notes_on_the_results": {"notes": ["The longitudinal e is largest in size along c, at +0.37 C/m². Of that, −0.49 comes from the electrons with the atoms held, and +0.86 from the atoms' shifts.", "A plate's most nearly longitudinal thickness vibration has a coupling k² of up to 1.2%, with the plate's normal along c. Along it, the static permittivity with the cell held is 8.3, and the stiffness against stretching is 147 GPa. A shear thickness vibration's k² is up to 1.8%, with the normal along (x, y, z) = (0.55, 0.00, 0.84).", "In a film that its substrate holds in the plane, the transverse coefficient e₃₁,f, which is the charge on its faces for a stretch in the plane, is up to 0.33 C/m² in size, with the film's normal along c. The harvesting figure e₃₁,f²/ε is up to 1.5 GPa, with the normal along c, where the film's relative permittivity is 8.4.", "In size, the largest longitudinal d is 4.0 pC/N, along c. The largest voltage coefficient g of a plate with electrodes on its faces, which is d over the free crystal's permittivity, both along its normal, is 52.4 mV m/N, along c. The largest shear coefficient of any cut is 5.7 pC/N in size, with the field along (x, y, z) = (0.52, 0.00, 0.85), and the shear in a plane that contains the field. The hydrostatic coefficient, which is the polarisation that an equal pressure on all sides gives, is 0.2 pC/N in size. For a field along the polar axis, in whichever sense gives the larger result, the least of the three principal strain coefficients is −2.4 pC/N."]}, "run_times": {"this_property": ["r²SCAN DFPT Γ-point phonons, permittivity and Born charges with their ground state (16 atoms, 54 k-points, 360-point k-mesh for the field's response in a reduced basis): 7.5 min on 16 vCPUs (AMD EPYC).", "r²SCAN single point with Berry-phase polarisation, 7 runs (16 atoms, 4×4×4 k-mesh): 36 to 43 s each on 4 vCPUs (AMD EPYC), summing to 4.7 min.", "Together these used 2.3 vCPU-hours."]}}